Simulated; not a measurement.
{"molecule": "Zn(SMe)", "what": "The cross section and rate for the ionisation of (methanethiolato)zinc by electrons, with its polarisability, in the gas", "formula": "CH3SZn", "ligands": {"SMe": "methanethiolato"}, "about": "Each species is calculated as one molecule in vacuum, in its lowest form found. Molecules are chosen to fill series, and some have never been made.", "series": ["The ions of ZnX, in the gas"], "method": {"structure": "The lowest form found of the neutral, a doublet, from starts that the learned potential OrbMol-v2 proposed. It was relaxed in ωB97X-D3(BJ), in PySCF.", "cross_section": "The binary-encounter-Bethe (BEB) model of Kim and Rudd (Phys. Rev. A 50, 3954), a formula with no fitted constant, on the binding and kinetic energies of Hartree–Fock orbitals from PySCF 2.15.1. Those are in def2-TZVP. The level with the largest share (98%) of the orbital that ωB97X-D3(BJ)'s ion lacks is moved to ωB97M-V's vertical ionisation energy, as is any that lies above that, and the others keep Hartree–Fock's energies, which are often too deep. The rates depend strongly on those levels, so they're rougher than the peak. It's the total over all the ions that a collision gives, but leaves out excitation followed by autoionisation. Orbitals of like energies are listed together. Atoms beyond Ne have that basis uncontracted, and SBKJC core potentials, after Huo and Kim (Chem. Phys. Lett. 319, 576). Ionisation from those cores is left out.", "on_G₀W₀'s_levels": "The same sum, on ωB97X-D3(BJ)'s orbitals in that basis, with their binding energies from PySCF's G₀W₀ (density-fitted, by analytic continuation), and with no level moved. Each estimates a band of the photoelectron spectrum, without spin–orbit coupling, though beyond about 20 eV a real band often breaks up into satellites. Levels that DFT puts deeper than 40 eV only keep DFT's energies, and are marked so. A level's make-up is Löwdin's, in the free atoms' orbitals. Each spin has levels of its own, which only roughly stand for the ion's multiplets.", "dipole_and_polarisability": "ωB97M-V without its VV10 term, in PySCF, with all electrons in x2c-TZVPPall and diffuse functions. The polarisability is the electronic part alone, from the dipole in small static fields."}, "checks_against_measurements": ["On 13 measured peak cross sections of main-group molecules (etchants, CO2 and halides of Si, Ga, Ge and Sn), BEB on Hartree–Fock's levels is off by a mean of 1.54 Å² (20.6%), and it misses the limits that were set beforehand (20% in values, 50% in their differences, and 85% of those with the right sign). Its mean signed error is -9.8%, and its largest is 3.71 Å². Its differences between related molecules are 38% off, and 10 of the 11 that are clearly not zero have the right sign. On those 13, BEB on G₀W₀'s levels is off by 22.7%, and misses the limits too. On 7 more (alcohols, oxides of nitrogen and C2H2), which are too few to judge, the two are off by 12.5% and 20.6%, or 16.1% and 19.5% with a rough value for SiMe4.", "The rates, and the cross sections away from the peak, aren't checked.", "On 240 measured photoelectron bands up to 20 eV, of 50 small closed-shell molecules with no metal (matched in order), G₀W₀ is off by a mean of 0.24 eV (1.6%) and at most 1.0 eV, which passes the limit of 3% that was set beforehand. On 58 measured first bands of closed shells, many with heavy atoms, G₀W₀ is off by a mean of 0.15 eV (1.3%) and at most 0.5 eV, which passes the limit of 3% that was set beforehand. Radicals' aren't checked.", "On 16 measured polarisabilities (of hydrides, halides, three metallocenes and OsO4), ωB97M-V is off by a mean of 0.31 Å³ (3.6%), which passes the limit of 6% that was set beforehand, as do its trends. It had no case like this one, so this counts as unchecked."], "vertical_ionisation_energy_eV": {"ωB97M-V": 7.82, "PBE0-D3(BJ)": 7.85, "r²SCAN-D4": 7.99, "B2GP-PLYP-D3(BJ)": 7.8, "CCSD(T)": 7.81}, "Hartree–Fock_orbitals_[binding_eV,kinetic_eV,electrons]": [[8.0, 16.4, 1, "moved to the ionisation energy"], [9.1, 20.7, 2], [10.1, 21.5, 1], [11.1, 21.2, 1], [13.0, 26.8, 2], [15.8, 25.6, 4], [21.3, 190.0, 1], [21.5, 211.3, 1], [22.1, 301.6, 8], [22.8, 129.1, 1], [23.1, 105.0, 1], [27.5, 26.2, 2], [106.7, 151.1, 6], [158.9, 79.2, 2], [306.1, 436.0, 2]], "BEB_cross_section_Å²": {"8 eV": 0.0304, "10 eV": 0.574, "12 eV": 1.52, "15 eV": 2.98, "20 eV": 5.2, "30 eV": 7.95, "50 eV": 9.87, "70 eV": 10.0, "100 eV": 9.54, "200 eV": 7.52, "500 eV": 4.57, "1000 eV": 2.85}, "its_peak": {"eV": 64, "Å²": 10.1}, "BEB_rate_coefficient_for_Maxwellian_electrons_m³_per_s": {"kT = 2 eV": {"value": 7.5e-16, "with_the_methods'_highest_and_lowest_ionisation_energies": [7.1e-16, 7.5e-16]}, "kT = 3 eV": {"value": 4.4e-15, "with_the_methods'_highest_and_lowest_ionisation_energies": [4.2e-15, 4.4e-15]}, "kT = 5 eV": {"value": 2.1e-14, "with_the_methods'_highest_and_lowest_ionisation_energies": [2.1e-14, 2.1e-14]}, "kT = 10 eV": {"value": 8.8e-14, "with_the_methods'_highest_and_lowest_ionisation_energies": [8.7e-14, 8.8e-14]}}, "on_G₀W₀'s_levels": {"G₀W₀_levels_[binding_eV,kinetic_eV,electrons,make-up]": [[7.9, 20.3, 1, "52% Zn 4s, 35% S 3p"], [8.8, 22.8, 2, "92% S 3p"], [10.1, 22.9, 1, "61% S 3p, 23% Zn 4s"], [10.8, 23.6, 1, "52% S 3p, 27% Zn 4s"], [12.5, 32.1, 2, "45% S 3p, 32% C 2p"], [14.9, 29.1, 4, "57% C 2p, 32% H 1s"], [17.2, 296.2, 8, "98% Zn 3d"], [17.3, 302.8, 2, "100% Zn 3d"], [19.9, 31.1, 2, "42% S 3s"], [23.8, 25.1, 2, "36% C 2s, 32% S 3s"], [90.7, 150.5, 6, "100% Zn 3p", "DFT's"], [137.9, 78.8, 2, "100% Zn 3s", "DFT's"], [280.1, 435.5, 2, "99% C 1s", "DFT's"]], "BEB_cross_section_Å²": {"8 eV": 0.0217, "10 eV": 0.593, "12 eV": 1.54, "15 eV": 3.02, "20 eV": 5.43, "30 eV": 8.59, "50 eV": 10.8, "70 eV": 11.0, "100 eV": 10.5, "200 eV": 8.35, "500 eV": 5.11, "1000 eV": 3.21}, "its_peak": {"eV": 66, "Å²": 11.0}, "BEB_rate_coefficient_for_Maxwellian_electrons_m³_per_s": {"kT = 2 eV": 7.6e-16, "kT = 3 eV": 4.5e-15, "kT = 5 eV": 2.2e-14, "kT = 10 eV": 9.3e-14}, "agreement": "Its first level, at 7.85 eV, is within 1% of ωB97M-V's vertical ionisation energy. Its peak is 9% above that on Hartree–Fock's levels, and its rate at kT = 3 eV is 3% above theirs."}, "in_ωB97M-V": {"dipole_moment_D": 1.69, "mean_polarisability_Å³": 11.0}, "atoms_in_ωB97X-D3(BJ)_Å": "Zn 0.000 0.000 0.000; C 1.975 -1.292 2.083; S 0.503 -0.218 2.167; H 1.744 -2.258 1.633; H 2.789 -0.817 1.537; H 2.301 -1.460 3.110", "run_times": ["ωB97X-D3(BJ) relaxations of a neutral species, with its vibrations, and its single points in four functionals and with spin–orbit coupling, and its ions at that structure, its Hartree–Fock orbitals and its dipole in small fields, in PySCF (6 atoms): 297 s on 4 vCPUs (AMD EPYC).", "ωB97X-D3(BJ) single points of a neutral and its cation, with the neutral's Hartree–Fock orbitals and G0W0 levels, in PySCF (6 atoms): 54 s on 4 vCPUs (AMD EPYC)."]}